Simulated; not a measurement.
{"formula": "LiMg4Fe2H13", "space_group": "P6_3/mmc", "property": "refractive index and optical absorption", "method": {"name": "r²SCAN by independent particles, moved to HSE06's gap, without excitons, local fields, phonons or spin–orbit coupling", "program": "dft"}, "notes": ["The onsets share the error of HSE06's gap. In our tests on eight compounds of Cr, Fe, Co or Ni without moments, HSE06's gap was always wider than the measured one, by 0.5 to 2.3 eV, about as much as it lay above plain r²SCAN's.", "The remaining notes are on the crystal's structure and ground state.", "The gap in r²SCAN is typically 20 to 30% too narrow, by our tests."], "caution": "Some of these results are doubtful; see the notes after them.", "structure": {"cell": {"a": 4.495, "c": 17.823}, "sites": [["Li", "2c", "1/3", "2/3", 0.25], ["Mg", "4e", 0, 0, 0.1471], ["Mg", "4f", "1/3", "2/3", 0.5525], ["Fe", "4f", "1/3", "2/3", 0.1032], ["H", "2b", 0, 0, 0.25], ["H", "12k", 0.1716, 0.3432, 0.0527], ["H", "12k", 0.4933, 0.9866, 0.1556]], "relaxed_in": "r²SCAN", "starting_structure": "a guess, made by putting other elements into another crystal's structure, and relaxing or resizing it with learned potentials"}, "values": {"refractive_index_at_long_wavelengths": 1.97, "electronic_permittivity": 3.88, "refractive_index_at_589_nm": 2.01, "refractive_index_at_589_nm_by_polarisation": {"across c": 2.03, "along c": 1.97}, "birefringence_at_long_wavelengths": 0.048, "birefringence_at_589_nm": 0.052, "abbe_number": 35, "onset_of_direct_absorption_at_1_per_μm_eV": 4.67, "onset_above_band_gap_eV": 0.4, "onset_of_direct_absorption_at_10_per_μm_eV": 6.49, "direct_absorption_at_589_nm_per_μm": 0, "efficiency_of_an_ideal_solar_cell_0.5_μm_thick_by_direct_absorption_percent": 0.0}, "ground_state": {"method": "r²SCAN", "program": "dft", "energy_above_hull_meV_per_atom": 4, "magnetic_order": "none"}, "notes_on_the_results": {"notes": ["The shift to HSE06's gap, of 1.76 eV, is probably set by d or f levels. It would then be false for the other transitions, and this spectrum far from the real one.", "Every transition is moved up by 1.76 eV, which makes the least direct gap 4.27 eV, as in HSE06. That is also its band gap.", "The transition across r²SCAN's least direct gap, at M, is forbidden or nearly so: its Kane energy 2|p|²/m is under 0.01 eV. The first transition at that point whose mean Kane energy is 1 eV or more lies 2.99 eV higher.", "Direct absorption that is under 1 per μm, but can still matter in a thick piece, begins at the least direct gap of 4.27 eV.", "The polarisations' onsets lie close together: their spread, from where one reaches 1 per μm to where all do, is 0.07 eV.", "Up to 11 eV, the mean ε₂, smoothed by 0.1 eV, has peaks of 8.3 at 8.2 eV and 8.7 at 9.4 eV.", "If this gap lies between the filled and the empty d levels of Fe, HSE06 may overstate it, since in pyrite it sets such levels over 1 eV farther apart than GW does (Zhang and Jiang, 2021, Front. Chem. 9, 747972). The onsets would then be too high, and the index too low."], "on_the_method": {"known_error": "In our test on pyrite, in which so large a shift was set by d levels, this method put the edge of absorption over 1 eV too high."}}, "run_times": {"this_property": ["HSE06 single point with band energies (40 atoms, 50 k-points, bands at 4 k-points): 30 s on 16 vCPUs (AMD EPYC).", "r²SCAN single point with independent-particle optics (40 atoms, 98 k-points, 193 bands, k·p interpolation between the k-points): 85 s on 4 vCPUs (Intel Xeon).", "r²SCAN single point with independent-particle optics (40 atoms, 98 k-points, 1 k-point for the optics, 73 empty bands): 30 s on 4 vCPUs (Intel Xeon).", "Together these used 16 vCPU-minutes."]}}